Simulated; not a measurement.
{"formula": "TaRuTe4", "space_group": "Pmn2_1", "property": "band gap", "method": {"name": "HSE06, without phonons or spin–orbit coupling, but for the values that name the coupling", "program": "dft", "known_error": "In our tests HSE06 closed several narrow gaps, of up to 0.3 eV, and an optical one of 0.75 eV. A zero can also be false where the real crystal has a lower symmetry."}, "notes": ["The calculation keeps the crystal's symmetry, so it could miss a gap that needs orbitals or charges to order, or atoms to pair."], "structure": {"cell": {"a": 3.733, "b": 12.491, "c": 13.365}, "sites": [["Ru", "2a", 0, 0.0362, 0], ["Ru", "2a", 0, 0.2681, 0.4858], ["Ta", "2a", 0, 0.5511, 0.0022], ["Ta", "2a", 0, 0.7809, 0.4871], ["Te", "2a", 0, 0.0739, 0.3946], ["Te", "2a", 0, 0.1692, 0.8436], ["Te", "2a", 0, 0.3418, 0.1025], ["Te", "2a", 0, 0.3987, 0.6456], ["Te", "2a", 0, 0.5718, 0.3901], ["Te", "2a", 0, 0.6892, 0.8487], ["Te", "2a", 0, 0.8419, 0.0897], ["Te", "2a", 0, 0.9224, 0.6369]], "relaxed_in": "r²SCAN+rVV10", "starting_structure": "a calculated one from the Materials Project"}, "values": {"band_gap_eV": 0.0, "band_gap_with_spin_orbit_eV": 0.0}, "ground_state": {"method": "r²SCAN+rVV10", "program": "dft", "energy_above_hull_meV_per_atom": 26, "band_gap_eV": 0.0, "band_gap_with_spin_orbit_eV": 0.0, "magnetic_order": "none"}, "notes_on_the_results": {"notes": ["When HSE06 is made self-consistent with spin–orbit coupling, there is still no gap."]}, "run_times": {"this_property": ["HSE06 single point with band energies (24 atoms, 24 k-points, bands at 7 k-points): 8.8 min on 32 vCPUs (AMD EPYC).", "HSE06 single point (24 atoms, 24 k-points): 6.2 min on 32 vCPUs (AMD EPYC).", "r²SCAN+SOC single point with band energies (24 atoms, 60 k-points, with a search for the band edges over many further k-points): 2.6 min on 16 vCPUs (AMD EPYC).", "HSE06+SOC single point with band energies (24 atoms, 24 k-points, bands at 3 k-points): 2.5 h on 16 vCPUs (AMD EPYC).", "r²SCAN single point (24 atoms, 20 k-points): 43 s on 4 vCPUs (AMD EPYC).", "r²SCAN single point (24 atoms, 162 k-points): 57 s on 16 vCPUs (AMD EPYC).", "r²SCAN single point with band energies (24 atoms, 108 k-points, bands at 94 k-points): 1.9 min on 16 vCPUs (AMD EPYC).", "Together these used 50 vCPU-hours."]}}